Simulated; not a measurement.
{"formula": "CsAg5Te3", "space_group": "P4_2/mnm", "property": "relaxed structure and formation energy", "method": {"name": "r²SCAN+rVV10", "program": "dft", "known_error": "On compounds with a large volume per atom in our tests, it missed measured formation enthalpies by 0.06 eV per atom and volumes by 1.7% on average. Its competing phases and elements may have used any of our builds. Put on one zero, their energies agreed within 0.13 meV per atom in nine of ten, but about one magnetic run in fifty ended in another state."}, "notes": ["A learned potential took the relaxation's first steps, and DFT finished it. No distortion of lower symmetry was looked for, except any that an order of spins or orbitals brings, so the crystal may be unstable against one.", "The values with spin–orbit coupling rest on a further run, with no atom moved. All the others leave it out.", "The hull is built from a list of measured and predicted phases of these elements, in the same method. Most of those were relaxed by a learned potential and then loosely by DFT, which in a few left the potential's cell as it was.", "In our tests the cohesive energies of 22 transition metals missed by 0.4 eV per atom on average, and a compound carries its elements' errors in proportion.", "A label such as Ag1 counts that element's sites, in the structure's order.", "The formation energy is relative to bcc Cs, fcc Ag and trigonal Te.", "Our list of phases has no other structure of this formula, so none was compared.", "Its band edges weren't searched for again with spin–orbit coupling, so its gap with that may be too wide. Its two gaps alone don't show whether spin–orbit coupling has inverted the bands.", "r²SCAN+rVV10 puts Cu's and Ag's filled d levels too high, so such a compound's gap is typically 0.6 to 1.1 eV too narrow, and can close."], "caution": "Some of these results are doubtful; see the notes after them.", "structure": {"cell": {"a": 14.619, "c": 4.547}, "sites": [["Cs", "4f", 0.1114, 0.1114, 0], ["Ag", "4g", 0.1802, 0.8198, 0], ["Ag", "8i", 0.0143, 0.3977, 0], ["Ag", "8i", 0.211, 0.415, 0], ["Te", "4f", 0.3998, 0.3998, 0], ["Te", "8i", 0.1765, 0.6146, 0]], "relaxed_in": "r²SCAN+rVV10", "before_relaxation": {"source": "a measured one from the Crystallography Open Database", "space_group": "P4_2/mnm", "cell": {"a": 14.672, "c": 4.601}, "sites": [["Cs", "4f", 0.1133, 0.1133, 0], ["Ag", "4g", 0.1762, 0.8238, 0], ["Ag", "8i", 0.0177, 0.3955, 0], ["Ag", "8i", 0.2142, 0.4184, 0], ["Te", "4f", 0.4003, 0.4003, 0], ["Te", "8i", 0.1721, 0.6154, 0]]}}, "values": {"formation_energy_eV_per_atom": -0.35, "energy_above_hull_meV_per_atom": 0, "cohesive_energy_eV_per_atom": 3.03, "band_gap_eV": 0.17, "gap_is_direct": true, "least_direct_gap_eV": 0.17, "density_g_per_cm3": 7.21, "volume_Å3_per_atom": 26.99, "magnetic_order": "none", "formation_energy_with_spin_orbit_eV_per_atom": -0.345, "band_gap_with_spin_orbit_eV": 0.08, "least_direct_gap_with_spin_orbit_eV": 0.08, "dimensions_of_bonding": 3, "is_polar": false, "nearest_neighbours_Å": {"Ag–Te": 2.77, "Cs–Te": 3.84}, "neighbours": {"Cs": "8 Te (4 at 3.84 and 4 at 3.85 Å) [CsTe₈ cube]", "Ag1": "4 Te (2 at 2.81 and 2 at 3.00 Å) and 4 Ag at 3.10 Å [AgTe₄ tetrahedron, angles 92 to 114°]", "Ag2": "3 Te (1 at 2.80 and 2 at 2.91 Å) and 8 Ag at 2.89 to 3.13 Å", "Ag3": "4 Te (1 at 2.77, 1 at 2.96 and 2 at 2.99 Å) and 5 Ag (1 at 2.89, 2 at 3.10 and 2 at 3.13 Å) [AgTe₄ tetrahedron, angles 99 to 116°]", "Te1": "4 Ag (2 at 2.77 and 2 at 2.81 Å) and 4 Cs at 3.84 Å [TeAg₄Cs₄ square antiprism]", "Te2": "7 Ag at 2.80 to 3.00 Å and 2 Cs at 3.85 Å"}, "lowest_mixture_of_other_formulas": [{"formula": "CsAg3Te2", "space_group": "C2/m", "share_of_atoms": 0.667, "formation_energy_eV_per_atom": -0.478, "structure_is_from": "the Materials Project"}, {"formula": "Ag2Te", "space_group": "P2_1/c", "share_of_atoms": 0.333, "formation_energy_eV_per_atom": -0.081, "structure_is_from": "the Materials Project"}], "energy_above_that_mixture_meV_per_atom": -4}, "measured": ["Measured at an unlisted temperature: a = 14.672 Å and c = 4.601 Å (Li et al., Journal of Alloys and Compounds, 1995; COD 1509919). The relaxed volume is 1.9% smaller. In the measured cell, the relaxed fractional coordinates put every atom within 0.09 Å of its measured place.", "The measured thermal conductivity of the lattice is 0.18 W/(m K) (quoted by Zhu et al., Energy & Environmental Science, 2021).", "Measured: volume 27.51 Å³/atom (diffraction)."], "notes_on_the_results": {"notes": ["With a gap as narrow as this crystal's, r²SCAN+rVV10 can put the wrong valley lowest, as it does in Ge.", "Through its 4 Te, Ag1 shares edges with 4 Ag, and corners with 10 Ag (Ag–Te–Ag 95 to 169°). Through its 3 Te, Ag2 shares edges with 3 Ag, and corners with 12 Ag (Ag–Te–Ag 66 to 132°). Through its 4 Te, Ag3 shares edges with 5 Ag, and corners with 11 Ag (Ag–Te–Ag 96 to 169°). That count leaves out Cs.", "The relaxed crystal is itself among the listed phases, one from the Materials Project, and the Materials Project or the COD lists a sample in its space group.", "No moments survive from a start with parallel spins.", "The band gap is direct, at Γ."]}, "run_times": {"relaxation_and_ground_state": ["The learned potential PET-MAD, first guess at the structure, which DFT may not use (36 atoms): 12 s on 4 vCPUs (AMD EPYC).", "r²SCAN+rVV10 single point, 4 runs (36 atoms): from 13 s (12 k-points, spin-polarised, light settings) to 26 s (48 k-points) on 16 vCPUs (AMD EPYC), summing to 73 s.", "r²SCAN+rVV10 single point, 2 runs (36 atoms, 12 k-points): 18 s (light settings) and 25 s on 4 vCPUs (AMD EPYC).", "r²SCAN+rVV10 relaxation (36 atoms, 20 k-points, 5 steps): 26 s on 16 vCPUs (AMD EPYC).", "r²SCAN+rVV10 single point with band energies, 2 runs (36 atoms, 32 k-points): 22 s (bands at 3 k-points) and 37 s (bands at 33 k-points) on 16 vCPUs (AMD EPYC).", "r²SCAN+rVV10+SOC single point with band energies (36 atoms, 12 k-points, bands at 8 k-points): 52 s on 16 vCPUs (AMD EPYC).", "Together these used 60 vCPU-minutes."]}}